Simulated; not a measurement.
{"formula": "Pb2O(OH)I", "space_group": "C2/m", "property": "Seebeck coefficient against doping and temperature", "of": {"carriers": "electrons"}, "method": {"name": "Boltzmann equation at a constant relaxation time, on HSE06's bands with spin–orbit coupling, as our own script fitted them to its levels and r²SCAN's", "program": "The DFT code and BoltzTraP2 26.3.1", "known_error": "In our only tests with gaps over 1 eV in r²SCAN, on three oxides and TiCoSb, whose gaps reach 2.2 eV, it fell short of all 14 measured coefficients, typically by a third."}, "notes": ["BoltzTraP2 interpolated the bands from 250 k-points that symmetry leaves distinct, and misses further points near the edges by about 1 meV.", "Each mass is that of one parabolic band with as many electrons and the same conductivity or Seebeck coefficient.", "The values without an axis are for grains of all orientations side by side. In so low a symmetry the axes are the conductivity's principal ones, which are found anew at each doping and temperature.", "While one sign of carrier conducts, the coefficient depends on how the relaxation time changes with energy, and not on its length. The second set of values has scattering in proportion to the density of states, which in doped crystals missed measurements by more, nearly always falling short, and sometimes had the wrong sign.", "Doping only moves the Fermi level in the static crystal's bands, which is crude at 10²¹ per cm³. Phonon drag and polarons are left out, and whether the crystal can be so doped or so heated isn't calculated.", "The remaining notes are on the crystal's structure and ground state.", "The gap in r²SCAN+rVV10 is typically 20 to 30% too narrow, by our tests.", "With spin–orbit coupling a gap in r²SCAN+rVV10 is usually too narrow, so it needn't be nearer the real one than the gap without."], "caution": "The crystal's structure or ground state is in some doubt; see the notes after the results.", "values": {"net_doping_per_cm3": [1e+18, 1e+19, 1e+20, 1e+21], "seebeck_coefficient_microvolt_per_K": {"300 K": [-464, -270, -110, -41], "600 K": [-575, -378, -199, -76], "900 K": [-646, -448, -259, -104]}, "seebeck_coefficient_with_scattering_by_density_of_states_microvolt_per_K": {"300 K": [-409, -217, -60, 4], "600 K": [-497, -300, -116, -2], "900 K": [-555, -358, -167, -23]}, "seebeck_coefficient_by_axis_microvolt_per_K": {"best conducting": {"300 K": [-463, -269, -106, -31], "600 K": [-566, -370, -188, -65], "900 K": [-633, -435, -246, -93]}, "second": {"300 K": [-466, -272, -113, -50], "600 K": [-584, -388, -209, -86], "900 K": [-659, -461, -272, -114]}, "third": {"300 K": [-467, -273, -120, -55], "600 K": [-604, -408, -234, -92], "900 K": [-679, -482, -291, -117]}}, "conductivity_over_relaxation_time_1e18_per_ohm_m_s": {"300 K": [0.045, 0.45, 4.2, 29], "600 K": [0.04, 0.4, 3.8, 26], "900 K": [0.033, 0.33, 3.1, 23]}, "conductivity_over_relaxation_time_by_axis_1e18_per_ohm_m_s": {"best conducting": {"300 K": [0.091, 0.91, 8.5, 47], "600 K": [0.079, 0.78, 7.3, 43], "900 K": [0.062, 0.62, 5.8, 37]}, "second": {"300 K": [0.027, 0.27, 2.6, 21], "600 K": [0.025, 0.25, 2.4, 19], "900 K": [0.022, 0.22, 2.1, 17]}, "third": {"300 K": [0.016, 0.16, 1.5, 18], "600 K": [0.016, 0.16, 1.6, 16], "900 K": [0.015, 0.15, 1.5, 14]}}, "fermi_level_above_the_conduction_band_bottom_eV": {"300 K": [-0.07, -0.01, 0.09, 0.29], "600 K": [-0.21, -0.09, 0.05, 0.27], "900 K": [-0.38, -0.2, -0.01, 0.24]}, "conductivity_mass_in_electron_masses": {"300 K": [0.63, 0.63, 0.67, 0.97], "600 K": [0.71, 0.71, 0.75, 1.1], "900 K": [0.85, 0.85, 0.9, 1.2]}, "seebeck_mass_in_electron_masses": {"300 K": [0.8, 0.8, 0.87, 1.4], "600 K": [0.94, 0.95, 1.0, 1.3], "900 K": [1.1, 1.1, 1.1, 1.2]}, "highest_power_factor_over_relaxation_time_1e10_W_per_m_K2_s": {"300 K": 6.5, "600 K": 19, "900 K": 28}, "doping_at_that_power_factor_per_cm3": {"300 K": 4e+20, "600 K": 4e+20, "900 K": 4e+20}, "seebeck_coefficient_at_that_power_factor_microvolt_per_K": {"300 K": -65, "600 K": -120, "900 K": -153}, "with_a_coefficient_of_at_least_100_microvolt_per_K": {"highest_power_factor_over_relaxation_time_1e10_W_per_m_K2_s": {"300 K": 5.1}, "doping_at_that_power_factor_per_cm3": {"300 K": 1e+20}, "seebeck_coefficient_at_that_power_factor_microvolt_per_K": {"300 K": -101}}, "gap_of_these_bands_eV": 2.5}, "structure": {"cell": {"a": 15.592, "b": 4.112, "c": 9.867, "beta": 109.09}, "sites": [["Pb", "4i", 0.1657, 0, 0.0479], ["Pb", "4i", 0.176, 0, 0.6501], ["O", "4i", 0.2429, 0, 0.3289], ["O", "4i", 0.2482, 0, 0.8898], ["H", "4i", 0.1839, 0, 0.3429], ["I", "4i", 0.0115, 0, 0.2737]], "relaxed_in": "r²SCAN+rVV10", "starting_structure": "a calculated one from the Materials Project"}, "ground_state": {"method": "r²SCAN+rVV10", "program": "dft", "energy_above_hull_meV_per_atom": 116, "magnetic_order": "none"}, "notes_on_the_results": {"notes": ["The bands are r²SCAN's, corrected by a fit to HSE06's own levels at 37 k-points. Near the edges the fit misses a point that is left out of it by about 2 meV, on average.", "The bands have a gap of 2.50 eV, against a gap of 1.99 eV in r²SCAN with spin–orbit coupling.", "Within 0.3 eV of their bottom, the conduction bands have minima at the zone-boundary point k = (1, 0, −0.5) (one valley), at the zone-boundary point k = (0.5, 0.5, 0) (2 valleys, 0.17 eV higher) and at the zone-boundary point k = (1, 0, 0) (one valley, 0.30 eV higher). Here k is in the reciprocal axes of the conventional cell. Valleys with a barrier of under 15 meV between them count as one.", "The highest power factor is sought among the dopings of 10¹⁷ to 10²¹ per cm³ that give the coefficient the carriers' own sign, and leave the Fermi level within 0.5 eV of the gap. At 300 K its coefficient is under 100 μV/K in size, so the carriers' own conduction of heat would leave a poor thermoelectric.", "The remaining notes are on the crystal's structure and ground state.", "Started from a learned potential's guess instead, DFT relaxes the crystal into another form, with space group C2/m and 25.16 Å³ per atom, which is 6 meV per atom lower, and which the energy above the hull doesn't count."]}, "run_times": {"this_property": ["r²SCAN single point, 2 runs (12 atoms): 9 s (36 k-points) and 18 s (135 k-points) on 4 vCPUs (AMD EPYC).", "r²SCAN single point with band energies (12 atoms, 36 k-points, bands at 86 k-points): 14 s on 16 vCPUs (AMD EPYC).", "r²SCAN single point with band energies (12 atoms, 36 k-points, bands at 38 k-points): 14 s on 4 vCPUs (AMD EPYC).", "r²SCAN+SOC single point with band energies, 6 runs (12 atoms, 36 k-points): from 6 s (bands at 7 k-points) to 39 s (bands at 73 k-points) on 16 vCPUs, summing to 2.3 min.", "Gaussian-process model of a hybrid's correction to the bands, 3 runs: 1 to 2 s each on 4 vCPUs (AMD EPYC), summing to 5 s.", "HSE06+SOC single point with band energies, 2 runs (12 atoms, 16 k-points, light settings): 66 s (bands at 12 k-points) and 76 s (bands at 18 k-points) on 16 vCPUs (AMD EPYC).", "BoltzTraP2, band interpolation and Boltzmann transport (12 atoms, 9 bands, 250 irreducible k-points): 6 s on 4 vCPUs (AMD EPYC).", "BoltzTraP2, band interpolation and search for valleys (12 atoms, 9 bands, 250 irreducible k-points): 3 s on 4 vCPUs (AMD EPYC).", "Together these used 82 vCPU-minutes."]}}